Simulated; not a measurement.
{"series": "Permittivity and gap: rutile TiO₂, as a (101) film strained towards the lattice of SnO₂", "what_changes": "the share of the misfit", "about": "These values are gathered from the members' own records, and the series may have further members that aren't given here. A pair of members is compared in the methods that have both. The methods disagree on it if two put it in opposite orders, each by more than any stated margin, and it's otherwise too close to tell if one is within that margin. Signs are counted likewise. A percentage is null where the mean size is within the margin. Agreement between methods doesn't show that they're right.", "quantities": [{"quantity": "1000 over the static permittivity normal to the film", "methods_and_checks": ["DFT in VASP at 0 K, in small ordered cells, from structures that the learned potential PET-MAD proposed. Each functional has its own relaxations. A ferroelectric cell's permittivity is that of one frozen domain. So a dopant or strain that makes it more polar can lower it here, and yet raise it at room temperature, by bringing the Curie point nearer. No such permittivity has a check against measurements. Of the checks against measurements that bear on such cells, r²SCAN+rVV10 passed 1 and missed 3, as the members' records say. Undoped rutile TiO₂ is much too soft here. Its permittivity in r²SCAN+rVV10 is about 270 along a and 440 along c, against a measured 90 and 167 at room temperature, and 115 and 251 at 4 K (Samara and Peercy). So it probably turns polar too readily with strain or dopants. In PBEsol even the stress-free crystal distorts, by its vibration at (½, ½, ¼), which the real one doesn't."], "members": [{"member": "0%", "note": "Its own record lists a doubt.", "r²SCAN+rVV10": 2.6, "PBEsol": 1.4, "LDA": 3.4}, {"member": "25%", "note": "Its own record lists a doubt.", "r²SCAN+rVV10": 3.0, "PBEsol": 2.4, "LDA": 2.2}, {"member": "50%", "note": "Its own record lists a doubt.", "r²SCAN+rVV10": 4.3, "PBEsol": 3.9, "LDA": 2.8}, {"member": "100%", "note": "By formal charges, its ions' shifts give a polarisation in µC/cm² of 1.2 in r²SCAN+rVV10, 36.8 in PBEsol and 31.7 in the LDA. Its own record lists a doubt.", "r²SCAN+rVV10": 8.2, "PBEsol": 5.4, "LDA": 5.2}], "agreement": {"margin": 0.3, "all methods": {"on_each_member's_sign": {"agree": 4, "disagree": 0}, "on_each_pair's_order": {"agree": 4, "disagree": 2}}, "PBEsol against r²SCAN+rVV10": {"on_each_member's_sign": {"agree": 4, "disagree": 0}, "on_each_pair's_order": {"agree": 6, "disagree": 0}, "mean_difference": -1.25, "mean_absolute_difference_as_percent_of_the_mean_size": 27.6, "mean_absolute_difference_in_changes_between_members_as_percent_of_their_mean_size": 43.1}, "LDA against r²SCAN+rVV10": {"on_each_member's_sign": {"agree": 4, "disagree": 0}, "on_each_pair's_order": {"agree": 4, "disagree": 2}, "mean_difference": -1.12, "mean_absolute_difference_as_percent_of_the_mean_size": 33.7, "mean_absolute_difference_in_changes_between_members_as_percent_of_their_mean_size": 66.9}}}, {"quantity": "1000 over the mean static permittivity", "methods_and_checks": ["DFT in VASP at 0 K, in small ordered cells, from structures that the learned potential PET-MAD proposed. Each functional has its own relaxations. A ferroelectric cell's permittivity is that of one frozen domain. So a dopant or strain that makes it more polar can lower it here, and yet raise it at room temperature, by bringing the Curie point nearer. No such permittivity has a check against measurements. Of the checks against measurements that bear on such cells, r²SCAN+rVV10 passed 1 and missed 3, as the members' records say. Undoped rutile TiO₂ is much too soft here. Its permittivity in r²SCAN+rVV10 is about 270 along a and 440 along c, against a measured 90 and 167 at room temperature, and 115 and 251 at 4 K (Samara and Peercy). So it probably turns polar too readily with strain or dopants. In PBEsol even the stress-free crystal distorts, by its vibration at (½, ½, ¼), which the real one doesn't."], "members": [{"member": "0%", "note": "Its own record lists a doubt.", "r²SCAN+rVV10": 3.1, "PBEsol": 2.1, "LDA": 4.1}, {"member": "25%", "note": "Its own record lists a doubt.", "r²SCAN+rVV10": 2.9, "PBEsol": 2.9, "LDA": 1.9}, {"member": "50%", "note": "Its own record lists a doubt.", "r²SCAN+rVV10": 3.9, "PBEsol": 4.1, "LDA": 2.4}, {"member": "100%", "note": "By formal charges, its ions' shifts give a polarisation in µC/cm² of 1.2 in r²SCAN+rVV10, 36.8 in PBEsol and 31.7 in the LDA. Its own record lists a doubt.", "r²SCAN+rVV10": 7.2, "PBEsol": 11.4, "LDA": 10.0}], "agreement": {"margin": 0.3, "all methods": {"on_each_member's_sign": {"agree": 4, "disagree": 0}, "on_each_pair's_order": {"agree": 4, "disagree": 2}}, "PBEsol against r²SCAN+rVV10": {"on_each_member's_sign": {"agree": 4, "disagree": 0}, "on_each_pair's_order": {"agree": 5, "disagree": 0, "too_close_to_tell": 1}, "mean_difference": 0.85, "mean_absolute_difference_as_percent_of_the_mean_size": 31.6, "mean_absolute_difference_in_changes_between_members_as_percent_of_their_mean_size": 115.3}, "LDA against r²SCAN+rVV10": {"on_each_member's_sign": {"agree": 4, "disagree": 0}, "on_each_pair's_order": {"agree": 4, "disagree": 1, "too_close_to_tell": 1}, "mean_difference": 0.325, "mean_absolute_difference_as_percent_of_the_mean_size": 36.8, "mean_absolute_difference_in_changes_between_members_as_percent_of_their_mean_size": 108.8}}}, {"quantity": "the permittivity between fields of ±1 MV/cm normal to the film", "methods_and_checks": ["DFT in VASP at 0 K, in small ordered cells, from structures that the learned potential PET-MAD proposed. Each functional has its own relaxations. Of the checks against measurements that bear on such cells, r²SCAN+rVV10 passed none and missed 1, as the members' records say."], "members": [{"member": "0%", "note": "Its own record lists a doubt.", "r²SCAN+rVV10": 273.0, "PBEsol": 366.0, "LDA": 238.0}, {"member": "25%", "note": "Its own record lists a doubt.", "r²SCAN+rVV10": 313.0, "PBEsol": 409.0, "LDA": 282.0}, {"member": "50%", "note": "The field switches it in PBEsol. Its own record lists a doubt.", "r²SCAN+rVV10": 341.0, "PBEsol": 422.0, "LDA": 330.0}, {"member": "100%", "note": "Its own record lists a doubt.", "r²SCAN+rVV10": 126.0, "PBEsol": 192.0, "LDA": 178.0}], "agreement": {"margin": 9.9, "all methods": {"on_each_member's_sign": {"agree": 4, "disagree": 0}, "on_each_pair's_order": {"agree": 6, "disagree": 0}}, "PBEsol against r²SCAN+rVV10": {"on_each_member's_sign": {"agree": 4, "disagree": 0}, "on_each_pair's_order": {"agree": 6, "disagree": 0}, "mean_difference": 84.0, "mean_absolute_difference_as_percent_of_the_mean_size": 31.9, "mean_absolute_difference_in_changes_between_members_as_percent_of_their_mean_size": 14.9}, "LDA against r²SCAN+rVV10": {"on_each_member's_sign": {"agree": 4, "disagree": 0}, "on_each_pair's_order": {"agree": 6, "disagree": 0}, "mean_difference": -6.25, "mean_absolute_difference_as_percent_of_the_mean_size": 12.3, "mean_absolute_difference_in_changes_between_members_as_percent_of_their_mean_size": 41.0}}}, {"quantity": "the gap, in eV", "methods_and_checks": ["DFT in VASP at 0 K, in small ordered cells, from structures that the learned potential PET-MAD proposed. Each functional has its own relaxations, but for the hybrids and any G₀W₀, which are on the r²SCAN+rVV10 structures. Of the checks against measurements that bear on such cells, HSE06 passed 1 and missed none, as the members' records say."], "members": [{"member": "0%", "note": "Its own record lists a doubt.", "r²SCAN+rVV10": 2.21, "PBEsol": 1.87, "LDA": 1.84, "HSE06": 3.4, "dielectric-dependent hybrid": 3.0}, {"member": "25%", "note": "Its own record lists a doubt.", "r²SCAN+rVV10": 2.23, "PBEsol": 1.91, "LDA": 1.84, "HSE06": 3.41, "dielectric-dependent hybrid": 3.04}, {"member": "50%", "note": "Its own record lists a doubt.", "r²SCAN+rVV10": 2.27, "PBEsol": 1.96, "LDA": 1.88, "HSE06": 3.45, "dielectric-dependent hybrid": 3.11}, {"member": "100%", "note": "Its own record lists a doubt.", "r²SCAN+rVV10": 2.41, "PBEsol": 2.21, "LDA": 2.14, "HSE06": 3.59, "dielectric-dependent hybrid": 3.34}], "agreement": {"margin": 0.02, "all methods": {"on_each_member's_sign": {"agree": 4, "disagree": 0}, "on_each_pair's_order": {"agree": 5, "disagree": 0, "too_close_to_tell": 1}}, "PBEsol against r²SCAN+rVV10": {"on_each_member's_sign": {"agree": 4, "disagree": 0}, "on_each_pair's_order": {"agree": 5, "disagree": 0, "too_close_to_tell": 1}, "mean_difference": -0.293, "mean_absolute_difference_as_percent_of_the_mean_size": 12.8, "mean_absolute_difference_in_changes_between_members_as_percent_of_their_mean_size": 67.2}, "LDA against r²SCAN+rVV10": {"on_each_member's_sign": {"agree": 4, "disagree": 0}, "on_each_pair's_order": {"agree": 5, "disagree": 0, "too_close_to_tell": 1}, "mean_difference": -0.355, "mean_absolute_difference_as_percent_of_the_mean_size": 15.6, "mean_absolute_difference_in_changes_between_members_as_percent_of_their_mean_size": 59.4}, "HSE06 against r²SCAN+rVV10": {"on_each_member's_sign": {"agree": 4, "disagree": 0}, "on_each_pair's_order": {"agree": 5, "disagree": 0, "too_close_to_tell": 1}, "mean_difference": 1.18, "mean_absolute_difference_as_percent_of_the_mean_size": 51.9, "mean_absolute_difference_in_changes_between_members_as_percent_of_their_mean_size": 4.7}, "dielectric-dependent hybrid against r²SCAN+rVV10": {"on_each_member's_sign": {"agree": 4, "disagree": 0}, "on_each_pair's_order": {"agree": 5, "disagree": 0, "too_close_to_tell": 1}, "mean_difference": 0.842, "mean_absolute_difference_as_percent_of_the_mean_size": 37.0, "mean_absolute_difference_in_changes_between_members_as_percent_of_their_mean_size": 70.3}}}]}